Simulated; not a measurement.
{"formula": "Ba3Bi2MgO9", "space_group": "P-3m1", "property": "electric field gradients and quadrupole couplings", "method": {"name": "r²SCAN", "program": "dft", "known_error": "In our tests on 74 crystals, 83 quadrupole couplings of various elements lay typically 10% from the measured ones, and within 25% four times in five, though small ones can be far off."}, "notes": ["The gradients are for atoms at rest. Vzz is the tensor's principal value of largest size. A coupling is the size of eQVzz/h, for the isotope's tabulated quadrupole moment Q (Stone, IAEA, INDC(NDS)-0833, 2021, and for Bi arXiv:2503.19488). A site's number counts its element's sites in the structure's order. The gradients are calculated with harder PAW data than usual, which can change the gradients at elements other than Bi by about a tenth.", "Spin–orbit coupling is left out, which can move the gradients at and beside Bi. In our tests it moved some heavy elements' by next to nothing, and Bi's in Bi₂Se₃ by over half."], "caution": "Some of these results are doubtful; see the notes after them.", "values": {"sites": {"Ba1": {"Vzz_1e21_V_per_m2": -4.21, "asymmetry": 0.0, "isotope": "137Ba", "quadrupole_coupling_size_MHz": 24.0, "highest_NQR_line_MHz": 12.0}, "Ba2": {"Vzz_1e21_V_per_m2": 2.61, "asymmetry": 0.0, "isotope": "137Ba", "quadrupole_coupling_size_MHz": 14.9, "highest_NQR_line_MHz": 7.45}, "Bi": {"Vzz_1e21_V_per_m2": 9.26, "asymmetry": 0.0, "Vzz_axis": "along c", "isotope": "209Bi", "quadrupole_coupling_size_MHz": 94.5, "highest_NQR_line_MHz": 15.8}, "Mg": {"Vzz_1e21_V_per_m2": -0.06, "asymmetry": 0.0, "isotope": "25Mg", "quadrupole_coupling_size_MHz": 0.277, "highest_NQR_line_MHz": 0.083}, "O1": {"Vzz_1e21_V_per_m2": 14.4, "asymmetry": 0.0, "isotope": "17O", "quadrupole_coupling_size_MHz": 8.9, "highest_NQR_line_MHz": 2.67}, "O2": {"Vzz_1e21_V_per_m2": 11.1, "asymmetry": 0.01, "isotope": "17O", "quadrupole_coupling_size_MHz": 6.85, "highest_NQR_line_MHz": 2.05}}}, "structure": {"cell": {"a": 5.932, "c": 7.28}, "sites": [["Ba", "1a", 0, 0, 0], ["Ba", "2d", "1/3", "2/3", 0.3409], ["Bi", "2d", "1/3", "2/3", 0.8212], ["Mg", "1b", 0, 0, 0.5], ["O", "3e", 0.5, 0, 0], ["O", "6i", 0.1659, 0.8341, 0.6682]], "relaxed_in": "r²SCAN", "starting_structure": "a calculated one from the Alexandria database"}, "ground_state": {"method": "r²SCAN", "program": "dft", "energy_above_hull_meV_per_atom": 0, "magnetic_order": "none"}, "notes_on_the_results": {"notes": ["By Löwdin's projections, Bi's p orbital along the axis of Vzz holds 0.57 electrons, and the two across it 0.57 each on average. These counts move charge from anions to cations, so they compare only between sites with like neighbours, and to about 0.03 electron. In our tests an imbalance of under 0.2 electron followed the gradient poorly.", "At Ba1, Ba2, Mg, O1 and O2, a coarser mesh of k-points may change the gradient by up to a quarter, or by 0.04 × 10²¹ V/m² where it is small.", "The remaining notes are on the crystal's structure and ground state.", "The ground state's bands, in r²SCAN, touch or overlap only slightly, and that functional can close a real gap."]}, "run_times": {"this_property": ["r²SCAN single point with electric field gradients, 2 runs (15 atoms, 800 eV cutoff): 17 s (525 k-points) and 18 s (972 k-points) on 16 vCPUs (AMD EPYC).", "r²SCAN single point (15 atoms, 525 k-points): 8 s on 16 vCPUs (AMD EPYC).", "Together these used 11 vCPU-minutes."]}}